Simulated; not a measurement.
{"formula": "B2CS", "space_group": "I-42d", "property": "point defect", "of": {"defect": "C on B's site"}, "method": {"name": "DD-RSH-CAM supercell at one k-point, with the atoms held where r²SCAN left them after a search in PBEsol, and corrected for its size", "program": "VASP 6.6.1, with our DFT code for the band gap and the permittivities, and pydefect 0.10.1 for the correction"}, "notes": ["Charges from +1 to −1 were calculated, in a supercell of 96 atoms whose images lie 9.7 Å apart. There, at one mean-value k-point, away from Γ, VASP relaxed twelve defect structures with PBEsol, and then, with r²SCAN, the best at each charge that the defect held. A relaxation stops, often at its first step in the second functional, once it is predicted to gain under 4 meV more in the first or 8 meV in the second, and that gain is counted. One that runs out of steps may have up to 50 meV left. The size correction (after Kumagai and Oba) uses a static permittivity of 8.2 to 9.3 by axis.", "Only the nearest neighbours are listed, so longer bonds may be left out.", "The remaining notes are on the crystal's structure and ground state.", "The gap in r²SCAN is typically 20 to 30% too narrow, by our tests."], "structure": {"cell": {"a": 4.149, "c": 8.201}, "sites": [["B", "8d", 0.1853, 0.25, 0.125], ["C", "4a", 0, 0, 0], ["S", "4b", 0, 0, 0.5]], "relaxed_in": "r²SCAN", "starting_structure": "a calculated one from the Alexandria database"}, "values": {"host_band_gap_eV": 2.31, "stable_charges": [1, -1], "transition_levels": [{"charges": "+1/-1", "above_valence_band_eV": 1.75, "below_conduction_band_eV": 0.56}]}, "ground_state": {"method": "r²SCAN", "program": "our DFT code", "energy_above_hull_meV_per_atom": 75, "magnetic_order": "none"}, "notes_on_the_results": {"notes": ["VASP then ran DD-RSH-CAM on three of the defect's structures and on the perfect cell, with the atoms held. Those are the states that were stable in r²SCAN or might become so, and the hybrid hasn't tested any other charge. The valence-band top is the perfect cell's highest level, moved by r²SCAN's step from its k-point to the true top, and the gap of 2.3 eV is DD-RSH-CAM's by our DFT code. DD-RSH-CAM's share of exact exchange falls from 100% at short range to 14% at long range, which is the inverse of the crystal's electronic permittivity, and is half way between at 0.3 Å.", "As the Fermi level rises through the gap, the defect's charge goes from +1 to −1. (+1/−1) lies 1.75 eV above the valence-band top and 0.56 eV below the conduction-band bottom. It takes more than one electron at once (negative U), and there the charge 0 lies 0.14 eV higher.", "Counting from the valence-band top, the study from r²SCAN's energies, in HSE06's gap of 2.2 eV, has (+1/−1) at 1.69 eV. That puts (+1/−1) 0.54 eV below HSE06's conduction-band bottom.", "At a charge of +1, it has 2 C at 1.59 Å and 2 S at 1.90 Å, where B had 2 C at 1.65 Å and 2 S at 1.96 Å. At a charge of −1, it has 2 C at 1.56 to 1.59 Å, 1 B at 1.61 Å and 1 S at 1.84 Å, where B had 2 C at 1.65 Å and 2 S at 1.96 Å (of which 1 S is now 2.68 Å away), and lies 0.6 Å off the site."], "on_the_method": {"known_error": "This sort of defect wasn't checked systematically, but donors' levels deeper than 0.1 eV were 0.4 eV from measured ones on average, and anion vacancies' 0.2 eV."}}, "run_times": {"this_property": ["Our DFT code, r²SCAN DFPT permittivity and Born charges with their ground state (8 atoms, 200 k-points, 11×11×11 k-mesh for the density and further k-points of its own for the field's response): 34 s on 4 vCPUs (AMD EPYC).", "Our DFT code, RPA@r²SCAN dielectric matrix at one q-point with its ground state (8 atoms, 9 k-points, 634 empty bands, 150 eV screening cutoff): 8 s on 4 vCPUs (Intel Xeon).", "Our DFT code, DD-RSH-CAM single point (8 atoms, 147 k-points): 59 s on 16 vCPUs (AMD EPYC).", "Our DFT code, DD-RSH-CAM's screened stand-in single point with band energies (8 atoms, 147 k-points, bands at 1 k-point): 3.0 min on 16 vCPUs (Intel Xeon).", "Our DFT code, r²SCAN single point (8 atoms, 128 k-points): 4 s on 4 vCPUs (Intel Xeon).", "Our DFT code, HSE06 single point with band energies (8 atoms, 147 k-points, bands at 1 k-point): 2.6 min on 16 vCPUs (Intel Xeon).", "Our DFT code, r²SCAN single point with band energies (8 atoms, 245 k-points, bands at 4 k-points): 5 s on 4 vCPUs (Intel Xeon).", "Our DFT code, r²SCAN DFPT Γ-point phonons, permittivity and Born charges with their ground state (8 atoms, 200 k-points, 11×11×11 k-mesh for the density and further k-points of its own for the field's response): 18 s on 16 vCPUs (AMD EPYC).", "pydefect, finite-size charge corrections, 13 runs: 2 to 4 s each on 4 vCPUs, summing to 33 s.", "Its runs, timed or not, include those on the perfect crystal, and the semilocal search for the defect's structures."]}}